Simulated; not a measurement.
{"step": "AlH3Cl* → AlH2Cl* + H*", "face": "NiAl(110)", "about": "Part of a network of reactions for the thermal atomic layer deposition of NiAl on itself. The slab was cut from the crystal at rev-vdW-DF2's lattice (a = 2.881 Å), and is 6.2 Å thick, with its lowest 50% of atoms held and Al and Ni outermost. In rev-vdW-DF2 it had the lowest surface energy of 8 endings of 5 low-index faces that aren't polar, each in its smallest cell, at chemical potentials midway between those of the film's equilibria with its two neighbouring solids. In rev-vdW-DF2's tests of this slab with Cl, CO and an adatom, a finer k-mesh than the energies' moved an energy of adsorption by up to 0.02 eV (1.2%), a wider cell (where the site was the same) by 0.01 eV (1.1%), and more held layers by 0.04 eV (2.9%), where the percentages are of those energies' mean size.", "method": "Plane-wave PAW DFT in our DFT code. rev-vdW-DF2 made the structures and vibrations, from starts that learned potentials proposed, and r²SCAN+rVV10, optB88-vdW and RPBE are single points on those structures. optB88-vdW is close kin to rev-vdW-DF2, so their agreement shows little, and RPBE has no dispersion, so it binds large fragments too weakly. A star marks what is adsorbed. Each fragment is alone in its cell on a clean face, where a film that grows is crowded and rough. Energies are electronic, with no zero-point energy unless they say so. The slab is Al32Ni32, with its lowest 32 atoms held, in a cell of 0.94 nm² by 22.5 Å, with a dipole correction. Its k-mesh is 2×2 shifted for structures and 3×3 for energies, which are extrapolated from a Gaussian smearing of 0.2 eV. Each energy had a search for lower electronic states. rev-vdW-DF2's also tested for a magnet, and the other methods have spin only where it found one. Wavenumbers are with the slab held still, so by the reduced mass the stretch of a bond to one of its atoms is too low, by up to about half where that atom is much the lighter. Reactants and products are each at their lowest found, and apart, from runs that aren't among those timed here. Atoms count as bonded within 1.22 times the sum of their covalent radii plus 0.1 Å, and hollows of different stacking aren't told apart.", "search": "The learned potential PET-MAD began 18 scans and 40 guesses with the bonds half made, and refined the lowest, which it also tried at 24 other places. Another learned potential climbed from 32 copies of the lowest tops. DFT tried 2 of the lowest paths, and a lower one may exist. Moves between sites and conformers are taken to be faster than the step. One calculator jumped between all these structures, which is the likely cause of any warning on its trajectory's energy.", "known_errors": ["Against 15 barriers of small molecules on Ru, Rh, Ir and NiAl, derived from measurements (three are those of functionals that match molecular beams, one of them RPBE), the mean absolute error was 0.41 eV (46% of the mean size) in rev-vdW-DF2, 0.50 (55%) in r²SCAN+rVV10, 0.35 (39%) in optB88-vdW and 0.16 (18%) in RPBE. On average rev-vdW-DF2 put the 7 from the gas 0.56 eV (77%) too low, the 5 splittings on the surface 0.29 eV (31%) too low and the 3 recombinations 0.28 eV (22%) too high. In rev-vdW-DF2, 29 differences between them of over 0.2 eV (0.87 on average) were 58% off, and 86% had the right sign. So rev-vdW-DF2 missed our pass mark (0.2 eV and 25%, with differences under 50% off and 85% right in sign). RPBE met it. Trends between faces are barely tested. No measured case had a halogen, a precursor or a large ligand, or was on Mo or a silicide.", "In all 26 whole reactions that were checked against tabulated enthalpies (of metal halides, carbonyls and RuO₄), all four methods put the way from the gaseous precursor to the film too far uphill, by a mean 1.6 to 1.9 eV a molecule (47% to 57% of the mean size). Their spread doesn't show this error, and how it's shared among the steps is unknown.", "A random 162 steps were searched again on PET-MAD alone, about three times as hard and from another seed. In rev-vdW-DF2 its top was over 0.1 eV lower (about 14% of a typical barrier) in 24, and that much higher in 11. Only 10 of the lower ones were converged saddles that lead to the products, and those were at most 0.5 eV lower.", "As a test of the program alone, VASP made r²SCAN+rVV10 single points on the same structures for 1099 steps of smaller fragments without spin. Its barriers differed from our DFT code's by a mean 0.004 eV (0.6% of their mean size), and by at most 0.03."], "outcome": "The top is a saddle that was converged on DFT's forces, with a negative curvature along its mode. DFT relaxations from its two sides gave the structures before and after it. Those could stop at 0.05 eV/Å, so either may be a shelf and no true minimum.", "top_above_the_reactants_eV": {"rev-vdW-DF2": 0.05, "r²SCAN+rVV10": 0.05, "optB88-vdW": 0.06, "RPBE": 0.05, "range": "0.01 eV, of values near zero (0.01 eV without RPBE)"}, "reaction_energy_eV": {"rev-vdW-DF2": -0.11, "r²SCAN+rVV10": -0.14, "optB88-vdW": -0.09, "RPBE": -0.11, "range": "0.05 eV, 44% of their mean size (0.05 eV without RPBE)", "signs": "agree"}, "rates": {"about": "By transition-state theory, at kT/h over the highest in free energy of the top and the two sides, with no tunnelling, diffusion or count of equivalent paths. Where two fragments meet, a constant is per site, and is to be multiplied by both coverages. The adsorbate's atoms vibrate harmonically on a rigid slab, with imaginary modes and those under 50 cm⁻¹ raised to that, which understates the entropy of what is loosely bound.", "°C": [200, 300, 400], "forward": {"rev-vdW-DF2_zero_point_change_to_the_top_eV": -0.05, "rev-vdW-DF2_prefactor_over_the_top_at_300_°C_per_s": "7.0e+12", "log10_rate_constant_per_s": {"rev-vdW-DF2": [12.8, 12.8, 12.9], "r²SCAN+rVV10": [12.8, 12.9, 12.9], "optB88-vdW": [12.6, 12.7, 12.8], "RPBE": [12.7, 12.8, 12.8], "range": [0.2, 0.2, 0.1], "range_without_RPBE": [0.2, 0.2, 0.1]}}, "backward": {"rev-vdW-DF2_zero_point_change_to_the_top_eV": -0.02, "rev-vdW-DF2_prefactor_over_the_top_at_300_°C_per_s": "8.3e+12", "log10_rate_constant_per_s": {"rev-vdW-DF2": [11.5, 11.8, 12.0], "r²SCAN+rVV10": [11.2, 11.5, 11.8], "optB88-vdW": [11.6, 11.8, 12.0], "RPBE": [11.4, 11.7, 11.9], "range": [0.4, 0.3, 0.2], "range_without_RPBE": [0.4, 0.3, 0.2]}}}, "in_rev-vdW-DF2": {"apart": {"AlH3Cl*": "Al to 2 Al and 2 Ni; H to 1 Ni (×2); H to 1 Al", "AlH2Cl*": "Al to 2 Al and 2 Ni; H to 1 Ni; H to 1 Al", "H*": "H to 1 Al and 2 Ni"}, "along_the_path": {"before": {"eV_against_the_top_on_the_structures_mesh": -0.05, "parting_Al1–H4_Å": 1.89, "bonded": "Al to 2 Al and 2 Ni; H to 1 Ni (×2); H to 1 Al"}, "top": {"eV_against_the_top_on_the_structures_mesh": 0.0, "parting_Al1–H4_Å": 2.4, "bonded": "Al to 2 Al and 2 Ni; H to 1 Ni (×2); H to 1 Al"}, "after": {"eV_against_the_top_on_the_structures_mesh": -0.1, "parting_Al1–H4_Å": 2.97, "bonded": "Al to 2 Al and 2 Ni; H to 1 Ni; H to 1 Al and 2 Ni; H to 1 Al"}}, "at_the_top": {"bonds_to_the_slab_Å": {"Al1–Ni(s)": [2.4, 2.42], "Al1–Al(s)": [2.65, 2.94], "H3–Ni(s)": [1.55], "H4–Ni(s)": [1.56], "H5–Al(s)": [1.78]}, "own_bonds_Å": {"Al1–Cl2": 2.11, "Al1–H3": 1.85, "Al1–H5": 1.74}, "bader_charge_e": -0.4, "bader_charges_e": {"Al1": 2.04, "Cl2": -0.8, "H3": -0.45, "H4": -0.38, "H5": -0.82}, "work_function_eV": {"clean": 4.89, "with_it": 5.24}, "d_band_centre_of_the_bonded_atoms_when_clean_eV": -1.53, "largest_move_of_a_slab_atom_Å": 0.16, "wavenumbers_cm-1": "332i 51 55 170 196 216 336 479 541 621 894 1191 1296 1586 1616", "structure_Å": "Al1 0.00 0.00 1.81; Cl2 0.75 -0.18 3.77; H3 -0.98 -1.54 1.49; H4 1.08 2.02 1.09; H5 -1.41 1.00 1.81; Al(s) -1.67 1.08 0.05; Al(s) 1.84 -1.37 -0.03; Ni(s) 1.02 1.02 -0.11; Ni(s) -0.70 -1.40 -0.04"}}, "run_times": ["a search for a fragment's poses with the learned potential PET-MAD (69 atoms): 110 s on 16 vCPUs (AMD EPYC).", "a search for a step's saddles with the learned potential PET-MAD (69 atoms): 287 s on 16 vCPUs (AMD EPYC).", "rev-vdW-DF2 search for a saddle and its ends in our DFT code, with the learned potential PET-MAD choosing the steps (69 atoms): 285 s on 16 vCPUs (AMD EPYC).", "rev-vdW-DF2 relaxation of a slab in our DFT code (64 atoms): 23 s on 16 vCPUs (AMD EPYC).", "rev-vdW-DF2 single point on a slab in our DFT code, with a search for lower electronic states, 3 runs (64 to 69 atoms): 11 to 152 s each on 16 vCPUs (AMD EPYC).", "r²SCAN+rVV10 single point on a slab in our DFT code, with a search for lower electronic states, 2 runs (64 to 69 atoms): 71 to 100 s each on 16 vCPUs (AMD EPYC).", "optB88-vdW single point on a slab in our DFT code, with a search for lower electronic states, 2 runs (64 to 69 atoms): 18 to 33 s each on 16 vCPUs (AMD EPYC).", "RPBE single point on a slab in our DFT code, with a search for lower electronic states, 2 runs (64 to 69 atoms): 17 to 33 s each on 16 vCPUs (AMD EPYC).", "searches for saddles and their ends with a learned potential, and not DFT (69 atoms): 17 s on one shared H100.", "rev-vdW-DF2 force constants of an adsorbate by finite differences in our DFT code (69 atoms): 286 s on 16 vCPUs (AMD EPYC)."]}